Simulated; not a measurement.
{"formula": "La4GaSb", "space_group": "C2/c", "property": "Bader charges", "method": {"name": "r²SCAN, with Bader's analysis of the density", "program": "our DFT code", "known_error": "In our tests on over 100 crystals, our DFT code's and VASP's mean charges of an element differed by 0.01 e in the median, and by about 0.3 e at most, in perchlorates, where our DFT code's match a calculation with all the electrons."}, "notes": ["Sites are numbered by element in the order of the structure's list, and are given only where an element's atoms differ by 0.05 e or more.", "A Bader charge is not an oxidation state: in a salt it's usually smaller, and in an alloy it also counts how the atoms share the space.", "Our own script averages the atoms' charges, and gives any maximum of the density on a bond between two like atoms of a non-metal or metalloid to those atoms.", "The values leave out spin–orbit coupling."], "caution": "Some of these results are doubtful; see the notes after them.", "values": {"mean_charges_e": null}, "structure": {"cell": {"a": 9.04, "b": 14.409, "c": 6.309, "beta": 112.92}, "sites": [["La", "8f", 0.1081, 0.1848, 0.0617], ["La", "8f", 0.1907, 0.4166, 0.3418], ["Ga", "4e", 0, 1.0001, 0.25], ["Sb", "4e", 0, 0.6189, 0.25]], "relaxed_in": "r²SCAN", "starting_structure": "a calculated one from the Alexandria database"}, "ground_state": {"method": "r²SCAN", "program": "our DFT code", "energy_above_hull_meV_per_atom": 76, "magnetic_order": "ferromagnetic", "kind_of_order_is_decided_in_this_method": false}, "notes_on_the_results": {"notes": ["A run for this analysis departs from the ground state's: a moment differs by 0.29 μB. So one of the two isn't converged, or they are in different states. For that reason its figures, which follow, don't count as the crystal's values.", "Bader charges, in e, as each element's mean: La +0.79, Ga −1.42 and Sb −1.76.", "Where an element's atoms differ, their charges by site are: La1 +0.70 and La2 +0.89.", "The atoms' regions have mean volumes, in Å³, of: La 30.0, Ga 29.1 and Sb 40.3.", "The remaining notes are on the crystal's structure and ground state.", "The magnetic order is undecided, since the lowest states are too close to rank with confidence. DFT often gives a metal weak moments that the real one lacks, so this one's may not be real."]}, "run_times": {"this_property": ["Our DFT code, r²SCAN single point with Bader charges, 2 runs (12 atoms, 288 k-points, spin-polarised): 3.9 to 4.5 min each on 16 vCPUs (AMD EPYC)."]}}